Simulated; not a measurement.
{"formula": "Mg3Ru2", "space_group": "P4_132", "property": "surface energy and work function", "of": {"face": "(1 1 1)", "terminations": ["3 Ru, with Ru at 0.40 Å beneath it as cut", "3 Mg, with 3 Mg at 0.65 Å and 3 Mg at 1.29 Å beneath it as cut"]}, "method": {"name": "r²SCAN on a slab", "program": "dft", "known_error": "In our r²SCAN tests, work functions were 0.2 eV too low on average and up to 0.7 (37 faces of 16 crystals), and five elements' mean surface energies within 21% of measurement; compounds' are untested."}, "notes": ["The surface stress is rough: in our test on one face of a metal, it went from 0.8 to 1.9 N/m with the mesh and the thickness.", "The cut breaks 32.6 Mg–Ru (2.80 to 2.96 Å), 14.5 Mg–Mg (2.86 to 2.92 Å) and 3.6 Ru–Ru (2.54 Å) bonds per nm², for the two new faces together.", "The slab's two sides differ, so its energy and stress are their means, and any pair of numbers is in the order of the terminations.", "The slab is bare and stoichiometric. A learned potential (PET-OMat) chose its cut and starting positions, from which r²SCAN relaxed it, with its middle held. A reconstruction may have been missed, and no other thickness was tried."], "values": {"mean_surface_energy_J_per_m2": 1.6, "work_function_eV": [4.07, 3.46], "mean_tensile_surface_stress_averaged_over_directions_N_per_m": 1.2, "outer_atoms_move_out_from_slab_middle_A": [{"Ru": -0.31}, {"Mg": -0.12}]}, "structure": {"cell": {"a": 6.911}, "sites": [["Mg", "12d", 0.125, 0.2059, 0.4559], ["Ru", "8c", 0.0754, 0.0754, 0.0754]], "relaxed_in": "r²SCAN", "starting_structure": "a measured one from the Crystallography Open Database", "slab": {"atoms": 60, "thickness_A": 12.0, "surface_cell": {"a": 9.77, "b": 9.77, "gamma": 60.0}}}, "ground_state": {"method": "r²SCAN", "program": "dft", "energy_above_hull_meV_per_atom": 0, "magnetic_order": "none"}, "notes_on_the_results": {"notes": ["Another cut of this face gives 1.6 J/m², as the mean of its two sides."]}, "run_times": {"this_property": ["The learned potential PET-OMat, first guess at the structure, which DFT may not use (20 atoms): 8 s on 4 vCPUs (Intel Xeon).", "The learned potential PET-OMat, screening and relaxations of candidate slabs, 4 runs: from 51 s (at most 112 atoms, 1 face) to 2.5 min (at most 112 atoms, 7 faces) on 16 vCPUs, summing to 7.2 min.", "r²SCAN relaxation in a fixed cell, 2 runs (60 atoms, 24 k-points, cell with vacuum, 5 steps): 91 s to 2.5 min each on 16 vCPUs (AMD EPYC).", "r²SCAN single point, 2 runs (60 atoms, 48 k-points, cell with vacuum): 1.8 to 3.0 min each on 16 vCPUs.", "r²SCAN single point, 3 runs (20 atoms): from 2.8 min (640 k-points) to 8.0 min (612 k-points) on 4 vCPUs (Intel Xeon), summing to 16 min.", "r²SCAN relaxation in a fixed cell, 3 runs (cell with vacuum): from 54 s (60 atoms, 16 k-points, 6 steps) to 73 s (40 atoms, 36 k-points, 5 steps) on 16 vCPUs (AMD EPYC), summing to 3.1 min.", "r²SCAN single point, 3 runs (cell with vacuum): from 46 s to 64 s (both of those: 60 atoms, 36 k-points) on 16 vCPUs (AMD EPYC), summing to 2.8 min.", "Together these used 6.9 vCPU-hours.", "These runs were for 5 cuts of its faces together."]}}